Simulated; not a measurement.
{"formula": "Sm2(CN2)3", "space_group": "C2/m", "property": "phonon spectrum", "method": {"name": "harmonic phonons by finite displacements in r²SCAN", "program": "Our DFT code for the forces and phonopy 4.13 for the interpolation, with our own scripts for the force constants and sums", "known_error": "In our tests of r²SCAN on insulators without moments, the highest optical frequency at Γ, without any longitudinal shift, was typically 1.3% from the measured one (91 crystals) and the entropy at 298 K 1.2% (62), with nine in ten within about 6 and 4%, but one soft polar mode was 30% too low."}, "notes": ["The force constants are from frozen waves at 6 distinct wavevectors, on a superlattice that is at least 7 Å across.", "The LO–TO splitting is from Born charges and ε∞ found by perturbation theory in our DFT code with r²SCAN.", "The optical frequencies at Γ are without the shift of the longitudinal modes.", "On a superlattice under 10 Å across the displacements may be off by 5% or more, since it has few of the long waves on which they rest.", "The sums over the modes are given whether or not the crystal survives to each temperature, and leave out anharmonicity and thermal expansion.", "The sums also lack the part of the 4f electrons that are held in the core.", "An instability between the calculated wavevectors could be missed, as could a weak one to a uniform strain.", "The Debye temperature is that of a Debye spectrum with the same mean frequency, and can lie far from the usual one, which rests on the sound waves.", "The dispersion's lines are in the reciprocal axes of the conventional cell, and run from Γ up to the wave that doubles the primitive cell. A point with * is interpolated, which is least sure for the lowest branches, and can make a real mode imaginary. At ζ = 0 the longitudinal modes have their shift for that direction. On a superlattice under 10 Å across, a low mode with * can be off by half or more, as one was in our test of HfVGe.", "Wavevectors q are in the reciprocal axes of the conventional cell.", "Our tests of these vibrations against measurement had no crystal with a partly filled 4f shell in the core.", "The remaining notes are on the crystal's structure and ground state.", "Sm is calculated as trivalent, with its 4f electrons held in the core, so their moment and levels are left out. Its PAW file is pslibrary's, regenerated with an added f projector that was set by agreement with VASP.", "Sm's empty 4f level may really lie below the conduction band, and narrow the gap.", "The gap in r²SCAN is usually too narrow, unless a real 4f level lies inside it."], "caution": "The crystal's structure or ground state is in some doubt; see the notes after the results.", "values": {"has_imaginary_modes": false, "highest_frequency_cm-1": 2251, "optical_frequencies_at_gamma_cm-1": [84, 93, 160, 174, 175, 179, 209, 215, 241, 241, 256, 275, 294, 297, 321, 325, 350, 370, 624, 636, 658, 674, 682, 710, 1323, 1331, 1353, 2034, 2059, 2086], "highest_longitudinal_frequency_at_gamma_cm-1": 2249, "frequencies_at_zone_boundary_cm-1": {"q = (1, 0, 0)": [48, 54, 60, 72, 112, 129, 160, 175, 199, 223, 229, 239, 244, 251, 275, 298, 321, 325, 333, 365, 387, 625, 656, 658, 673, 683, 720, 1323, 1332, 1352, 2031, 2078, 2079], "q = (0, 0, 1/2)": [49, 57, 88, 118, 126, 137, 183, 193, 202, 212, 254, 268, 276, 281, 290, 318, 318, 329, 330, 349, 398, 623, 635, 660, 675, 683, 703, 1316, 1319, 1345, 2061, 2095, 2251], "q = (1, 0, 1/2)": [61, 82, 103, 110, 118, 157, 164, 196, 201, 202, 256, 264, 277, 281, 304, 311, 318, 320, 324, 371, 383, 624, 642, 655, 674, 684, 703, 1315, 1320, 1344, 2045, 2172, 2182], "q = (1/2, 1/2, 0)": [65, 86, 104, 117, 148, 170, 186, 189, 216, 220, 234, 235, 245, 262, 282, 296, 308, 309, 339, 348, 378, 624, 645, 654, 680, 696, 713, 1324, 1324, 1351, 2028, 2074, 2074], "q = (1/2, 1/2, 1/2)": [93, 95, 107, 125, 131, 133, 145, 180, 214, 236, 245, 251, 281, 284, 294, 300, 304, 321, 326, 390, 432, 623, 645, 654, 680, 687, 705, 1318, 1318, 1342, 2069, 2073, 2090]}, "dispersion_cm-1": {"(ζ, 0, 0)": {"ζ = 0": [0, 0, 0, 84, 93, 160, 174, 175, 185, 215, 233, 241, 241, 264, 275, 294, 321, 325, 350, 351, 387, 624, 656, 658, 674, 682, 720, 1323, 1331, 1353, 2035, 2059, 2094], "ζ = 1/2*": [28, 31, 64, 79, 83, 160, 160, 175, 193, 217, 230, 240, 243, 258, 275, 296, 321, 325, 339, 361, 387, 625, 656, 658, 673, 682, 720, 1323, 1331, 1352, 2032, 2066, 2090], "ζ = 1": [48, 54, 60, 72, 112, 129, 160, 175, 199, 223, 229, 239, 244, 251, 275, 298, 321, 325, 333, 365, 387, 625, 656, 658, 673, 683, 720, 1323, 1332, 1352, 2031, 2078, 2079]}, "(0, ζ, 0)": {"ζ = 0": [0, 0, 0, 84, 93, 172, 174, 175, 179, 209, 215, 241, 256, 275, 294, 297, 321, 325, 341, 350, 370, 630, 636, 658, 682, 692, 710, 1323, 1331, 1353, 2034, 2059, 2086], "ζ = 1/2*": [65, 88, 103, 112, 154, 168, 183, 190, 213, 221, 231, 237, 250, 264, 277, 302, 304, 310, 339, 347, 379, 624, 645, 654, 680, 696, 713, 1324, 1324, 1351, 2028, 2074, 2074], "ζ = 1": [48, 54, 60, 72, 112, 129, 160, 175, 199, 223, 229, 239, 244, 251, 275, 298, 321, 325, 333, 365, 387, 625, 656, 658, 673, 683, 720, 1323, 1332, 1352, 2031, 2078, 2079]}, "(0, 0, ζ)": {"ζ = 0": [0, 0, 0, 84, 93, 160, 174, 175, 184, 210, 215, 241, 241, 275, 294, 297, 321, 325, 350, 355, 385, 624, 637, 658, 674, 682, 711, 1324, 1331, 1353, 2035, 2059, 2249], "ζ = 1/4*": [32, 36, 86, 118, 130, 136, 156, 187, 192, 211, 249, 253, 264, 276, 295, 304, 315, 323, 335, 354, 391, 624, 636, 659, 674, 683, 707, 1320, 1325, 1349, 2048, 2079, 2250], "ζ = 1/2": [49, 57, 88, 118, 126, 137, 183, 193, 202, 212, 254, 268, 276, 281, 290, 318, 318, 329, 330, 349, 398, 623, 635, 660, 675, 683, 703, 1316, 1319, 1345, 2061, 2095, 2251]}}, "density_of_states": {"bin_width_cm-1": 200, "percent_of_modes": [25, 38, 1, 18, 0, 0, 9, 0, 0, 0, 9, 0]}, "mean_frequency_cm-1": 576, "mean_frequency_by_element_cm-1": {"Sm": 133, "C": 865, "N": 579}, "debye_temperature_of_the_mean_frequency_K": 1104, "widest_gap_cm-1": 675, "branch_groups": [{"branches": 21, "range_cm-1": [0, 432], "kinetic_energy_percent": {"N": 57, "Sm": 29, "C": 14}}, {"branches": 3, "range_cm-1": [622, 660], "kinetic_energy_percent": {"C": 66, "N": 34}}, {"branches": 2, "range_cm-1": [673, 696], "kinetic_energy_percent": {"C": 63, "N": 37}}, {"branches": 1, "range_cm-1": [703, 720], "kinetic_energy_percent": {"C": 61, "N": 39}}, {"branches": 2, "range_cm-1": [1315, 1332], "kinetic_energy_percent": {"N": 99}}, {"branches": 1, "range_cm-1": [1342, 1353], "kinetic_energy_percent": {"N": 100}}, {"branches": 3, "range_cm-1": [2028, 2251], "kinetic_energy_percent": {"C": 71, "N": 29}}], "zero_point_energy_meV_per_atom": 107.1, "vibrational_free_energy_meV_per_atom": {"50 K": 107, "100 K": 105, "200 K": 97, "298 K": 81, "600 K": 3, "1000 K": -150}, "vibrational_entropy_J_per_K_mol_atoms": {"50 K": 1.3, "100 K": 4.7, "200 K": 12.0, "298 K": 18.0, "600 K": 31.0, "1000 K": 42.1}, "isochoric_heat_capacity_J_per_K_mol_atoms": {"50 K": 2.8, "100 K": 7.6, "200 K": 13.4, "298 K": 16.4, "600 K": 20.5, "1000 K": 22.7}, "isochoric_specific_heat_at_298_K_J_per_g_K": 0.429, "mean_on_site_force_constant_N_per_m": {"Sm": 195, "C": 881, "N": 503}, "rms_displacement_along_one_axis_at_298_K_Å": {"Sm": 0.073, "C": 0.086, "N": 0.098}, "rms_displacement_along_one_axis_at_0_K_Å": {"Sm": 0.032, "C": 0.057, "N": 0.062}, "rms_displacement_by_axis_at_298_K_Å": {"Sm": {"a": 0.075, "b": 0.075, "c": 0.07}, "C": {"a": 0.088, "b": 0.098, "c": 0.07}, "N": {"a": 0.104, "b": 0.113, "c": 0.073}}}, "measured": ["Measured: highest zone-centre phonon 2023 cm⁻¹ (infrared)."], "structure": {"cell": {"a": 14.609, "b": 3.891, "c": 5.284, "beta": 96.07}, "sites": [["Sm", "4i", 0.1345, 0, 0.5722], ["C", "2a", 0, 0, 0], ["C", "4i", 0.3281, 0, 0.9048], ["N", "4i", 0.0114, 0, 0.2327], ["N", "4i", 0.3104, 0, 0.67], ["N", "4i", 0.3426, 0, 0.1345]], "relaxed_in": "r²SCAN", "starting_structure": "a calculated one from the Materials Project"}, "ground_state": {"method": "r²SCAN", "program": "our DFT code", "energy_above_hull_meV_per_atom": 0, "magnetic_order_without_4f_moments": "none"}, "notes_on_the_results": {"notes": ["The zone's boundary is listed only where a wave doubles the cell. The softest mode there has 82% of its kinetic energy on Sm and 13% on N, and moves the atoms mostly along b.", "The remaining notes are on the crystal's structure and ground state.", "Learned potentials relaxed some other structures of this formula and put them higher, and DFT didn't calculate them, so one may still be lower."]}, "run_times": {"this_property": ["Our DFT code, r²SCAN single point, 25 runs (11 atoms, 120 k-points): 14 to 30 s each on 4 vCPUs (AMD EPYC), summing to 9.9 min.", "Our DFT code, r²SCAN single point, 74 runs (22 atoms, 60 k-points): 11 to 19 s each on 16 vCPUs (AMD EPYC), summing to 19 min.", "Our DFT code, r²SCAN DFPT permittivity and Born charges with their ground state (11 atoms, 135 k-points, 240-point k-mesh for the field's response in a reduced basis, 1,280-point k-mesh for the sum of the electric susceptibility): 2.1 min on 16 vCPUs (AMD EPYC).", "phonopy, phonon spectrum and thermal properties from given force constants (11 atoms): 4 s on 4 vCPUs (AMD EPYC).", "phonopy, phonon density of states from given force constants (11 atoms): 3 s on 4 vCPUs (AMD EPYC).", "phonopy, phonon dispersion from given force constants (11 atoms): 2 s on 4 vCPUs (AMD EPYC).", "Together these used 6.2 vCPU-hours."]}}